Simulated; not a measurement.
{"formula": "Rb5Hg3F12", "space_group": "P-62m", "property": "plasma frequency and Fermi velocity", "method": {"name": "r²SCAN", "program": "The DFT code and BoltzTraP2 26.3.1", "known_error": "In our tests on 28 metals, its plasma frequencies missed the measured ones by 13% in the median and were mostly too high, most of all in the magnets Fe and FeSn, at 1.7 and 2.6 times the measured."}, "notes": ["BoltzTraP2 interpolated the bands from 156 irreducible k-points. The sums over the Fermi surface are at 300 K, without spin–orbit coupling. The plasma frequency is Drude's, unscreened. All electrons are taken to have one mean free path λ, which isn't calculated. Correlations that make electrons heavier are left out.", "These are the figures of the magnetic order that is given, and can change much with that order.", "The remaining notes are on the crystal's structure and ground state.", "Without a U, r²SCAN can turn an insulating oxide or halide with moments into a metal.", "r²SCAN can give a metal moments that are too large, or that the real one lacks, and can choose the wrong order."], "caution": "Some of these results are doubtful; see the notes after them.", "structure": {"cell": {"a": 10.978, "c": 3.767}, "sites": [["Rb", "2c", "1/3", "2/3", 0], ["Rb", "3f", 0.2785, 0, 0], ["Hg", "3g", 0.6574, 0, 0.5], ["F", "3f", 0.5287, 0, 0], ["F", "3f", 0.788, 0, 0], ["F", "6k", 0.2188, 0.4431, 0.5]], "relaxed_in": "r²SCAN", "starting_structure": "a calculated one from the Alexandria database"}, "values": {"plasma_frequency_eV": 0.5, "rms_fermi_velocity_1e5_m_per_s": 0.66, "resistivity_times_mean_free_path_1e-16_ohm_m2": 143, "lowest_plasma_frequency_eV": 0.07, "highest_plasma_frequency_eV": 0.85, "resistivity_times_mean_free_path_along_best_axis_1e-16_ohm_m2": 49.0, "resistivity_times_mean_free_path_along_worst_axis_1e-16_ohm_m2": null, "spin_polarisation_of_current_percent": -100}, "ground_state": {"method": "r²SCAN", "program": "dft", "energy_above_hull_meV_per_atom": 3, "magnetic_order": "ferromagnetic", "kind_of_order_is_decided_in_this_method": false}, "notes_on_the_results": {"notes": ["The plasma frequency is 0.07 eV in the ab plane and 0.85 along c, with a root mean square of 0.50.", "The resistivity times λ is 3200 × 10⁻¹⁶ Ω m² in the ab plane and 49.0 along c, with a harmonic mean of 143. A product of over 999 isn't given as a value, since it is only rough, and the k-mesh's noise can make it far too low.", "The mean plasma frequency is 0.00 eV for the majority spin and 0.49 eV for the minority spin, which add in squares. In these sums the two spins have 0.00 and 0.42 states per eV and atom. With one relaxation time, the current's spin polarisation is 100%, in favour of the minority spin.", "A plasma frequency under 0.2 eV may be mostly the k-mesh's noise.", "The remaining notes are on the crystal's structure and ground state.", "The magnetic order is undecided, since a rougher run with opposed spins, which are slight within the atomic spheres, ended near or below parallel spins and wasn't followed up."]}, "run_times": {"this_property": ["r²SCAN single point with band energies, 5 runs (20 atoms, 325 k-points, spin-polarised): from 31 s (bands at 63 k-points) to 3.4 min (bands at 320 k-points) on 16 vCPUs, summing to 7.2 min.", "BoltzTraP2, band interpolation and Boltzmann transport, 3 runs (20 atoms, 12 bands): from 4 s (35 irreducible k-points) to 4 s (156 irreducible k-points) on 4 vCPUs (AMD EPYC), summing to 12 s.", "Together these used 1.9 vCPU-hours."]}}